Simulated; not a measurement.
{"formula": "Sr2Pb", "space_group": "Pnma", "property": "dielectric response", "method": {"name": "r²SCAN perturbation theory, at 0 K", "program": "dft", "known_error": "In our tests against measurements, in r²SCAN, electronic permittivities of main-group and closed-shell compounds were typically 4% too high (65 crystals), and static ones from 20 to 40 were 16% off (20, mostly measured at room temperature)."}, "notes": ["In our tests on crystals that have gaps under 1.5 eV and no Pb or Bi, the electronic permittivity was up to 40% off.", "The indices and the reflectance, at normal incidence, hold well below the gap and above the vibrations, and the polarisability is by Clausius and Mossotti's relation. A single permittivity is a mean over directions, and the single index and the reflectance follow from the mean electronic permittivity. The principal indices are listed lowest first, and the birefringence is their spread.", "Tensors have x along a and y in the plane of a and b, and a Born tensor is that of the atom at its site's listed position, with a row for each direction of the field. An element's sites are numbered in the structure's order.", "The listed frequencies are harmonic, at Γ and transverse, with each degenerate set given once. Stability away from Γ wasn't calculated.", "The remaining notes are on the crystal's structure and ground state.", "The ground state's two gaps alone don't show whether spin–orbit coupling has inverted the bands.", "Without spin–orbit coupling, the gap in r²SCAN of a compound of Pb, Bi or Po can be far wider than the real one, as it is in PbTe and Bi₂Te₃.", "With spin–orbit coupling a gap in r²SCAN is usually too narrow, unless the bands are inverted, so it needn't be nearer the real one than the gap without."], "caution": "Some of these results are doubtful; see the notes after them.", "structure": {"cell": {"a": 8.518, "b": 5.429, "c": 10.152}, "sites": [["Sr", "4c", 0.0198, 0.25, 0.1797], ["Sr", "4c", 0.1548, 0.25, 0.575], ["Pb", "4c", 0.2517, 0.25, 0.895]], "relaxed_in": "r²SCAN", "starting_structure": "a measured one from the Crystallography Open Database"}, "values": {"static_permittivity": 25.3, "electronic_permittivity": 15.4, "ionic_permittivity": 9.84, "refractive_index": 3.93, "principal_refractive_indices": [3.822, 3.823, 4.125], "birefringence": 0.303, "reflectance_below_the_gap": 0.353, "electronic_polarisability_Å3_per_formula_unit": 23.2, "static_permittivity_tensor": [[27.7, 0, 0], [0, 24.7, 0], [0, 0, 23.4]], "electronic_permittivity_tensor": [[17.0, 0, 0], [0, 14.6, 0], [0, 0, 14.6]], "born_charges_e": [{"site": "Sr1", "mean": 2.17, "tensor": [[1.92, 0, 0.01], [0, 2.44, 0], [0.1, 0, 2.16]]}, {"site": "Sr2", "mean": 1.46, "tensor": [[1.66, 0, -0.17], [0, 1.27, 0], [-0.09, 0, 1.46]]}, {"site": "Pb", "mean": -3.63, "tensor": [[-3.58, 0, 0.16], [0, -3.7, 0], [-0.16, 0, -3.62]]}], "infrared_active_frequencies_cm-1": [43, 54, 74, 77, 77, 84, 89, 100, 117, 120, 121, 123], "permittivity_that_each_adds": [0.47, 0.98, 0.83, 2.22, 3.22, 0.26, 1.44, 0.09, 0.15, 0.0, 0.0, 0.18], "other_optical_frequencies_cm-1": [39, 46, 52, 53, 58, 61, 67, 72, 73, 74, 77, 78, 79, 95, 102, 115, 116, 120, 122, 132, 133], "highest_polar_longitudinal_frequency_cm-1": 126}, "ground_state": {"method": "r²SCAN", "program": "dft", "energy_above_hull_meV_per_atom": 0, "magnetic_order": "none"}, "notes_on_the_results": {"notes": ["The k-mesh may be coarse for the vibrations. It wasn't refined further, since a small error in their forces would change the static permittivity by under 4%.", "The least direct gap is only 0.39 eV in r²SCAN, whose gaps are usually too narrow, and spin–orbit coupling is left out, so the electronic permittivity and the figures that follow from it may be far off.", "Of the 9.84 that the ions add to the mean permittivity, 3.22 comes from the vibration at 77 cm⁻¹ (kinetic energy 66% Sr and 34% Pb), 2.22 from that at 77 cm⁻¹ (56% Sr and 44% Pb) and 1.44 from that at 89 cm⁻¹ (70% Sr and 30% Pb). The lowest vibration that adds 0.1 or more is at 43 cm⁻¹ (64% Pb and 36% Sr), and adds 0.47. The polar vibrations' mean frequency, weighted by what each adds and taken over inverse squares, is 72 cm⁻¹.", "The lowest optical vibration's kinetic energy is 75% Pb and 25% Sr, and the highest one's 96% Sr.", "Spin–orbit coupling may invert the bands, and these values, which leave it out, could then be far off.", "The structure's symmetry forbids piezoelectricity."]}, "run_times": {"this_property": ["r²SCAN DFPT Γ-point phonons, permittivity and Born charges with their ground state (12 atoms, 90 k-points, further k-points of its own for the field's response): 2.6 min on 16 vCPUs (AMD EPYC)."]}}